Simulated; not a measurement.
{"formula": "Ba2Au3ZnIn4", "space_group": "P-4m2", "property": "electric field gradients and quadrupole couplings", "method": {"name": "r²SCAN", "program": "dft", "known_error": "These runs use's own PAW data, which differ from the ground state's."}, "notes": ["The gradients are for atoms at rest. Vzz is the tensor's principal value of largest size. A coupling is the size of eQVzz/h, for the isotope's tabulated quadrupole moment Q (Stone, IAEA, INDC(NDS)-0833, 2021). A site's number counts its element's sites in the structure's order.", "Spin–orbit coupling is left out, which can move the gradients at and beside Au and In. In our tests it moved some heavy elements' by next to nothing, and Bi's in Bi₂Se₃ by over half."], "caution": "Some of these results are doubtful; see the notes after them.", "values": {"sites": {"Ba": {"Vzz_1e21_V_per_m2": 3.57, "asymmetry": 0.08, "isotope": "137Ba", "quadrupole_coupling_size_MHz": 20.4, "highest_NQR_line_MHz": 10.2}, "Au1": {"Vzz_1e21_V_per_m2": 3.47, "asymmetry": 0.0, "Vzz_axis": "along c", "isotope": "197Au", "quadrupole_coupling_size_MHz": 45.9, "highest_NQR_line_MHz": 22.9}, "Au2": {"Vzz_1e21_V_per_m2": -2.4, "asymmetry": 0.32, "Vzz_axis": "along c (towards a neighbouring In)", "isotope": "197Au", "quadrupole_coupling_size_MHz": 31.7, "highest_NQR_line_MHz": 16.1}, "Zn": {"Vzz_1e21_V_per_m2": -2.2, "asymmetry": 0.0, "isotope": "67Zn", "quadrupole_coupling_size_MHz": 6.49, "highest_NQR_line_MHz": 1.95}, "In1": {"Vzz_1e21_V_per_m2": -2.77, "asymmetry": 0.0, "isotope": "115In", "quadrupole_coupling_size_MHz": 51.8, "highest_NQR_line_MHz": 8.63}, "In2": {"Vzz_1e21_V_per_m2": -2.9, "asymmetry": 0.0, "isotope": "115In", "quadrupole_coupling_size_MHz": 54.2, "highest_NQR_line_MHz": 9.04}, "In3": {"Vzz_1e21_V_per_m2": -1.66, "asymmetry": 0.77, "isotope": "115In", "quadrupole_coupling_size_MHz": 31.0, "highest_NQR_line_MHz": 4.91}}}, "structure": {"cell": {"a": 4.796, "c": 11.375}, "sites": [["Ba", "2g", 0, 0.5, 0.2445], ["Au", "1a", 0, 0, 0], ["Au", "2g", 0, 0.5, 0.6318], ["Zn", "1b", 0.5, 0.5, 0], ["In", "1c", 0.5, 0.5, 0.5], ["In", "1d", 0, 0, 0.5], ["In", "2g", 0, 0.5, 0.876]], "relaxed_in": "r²SCAN", "starting_structure": "a calculated one from the Alexandria database"}, "ground_state": {"method": "r²SCAN", "program": "dft", "energy_above_hull_meV_per_atom": 28, "magnetic_order": "none"}, "notes_on_the_results": {"notes": ["At Au1, a coarser mesh of k-points changes the gradient by 10%.", "At Au2, a coarser mesh of k-points changes the gradient by 8%.", "By Löwdin's projections in the DFT code, Au1's d orbitals hold 9.67 electrons, and dxy + dx²−y² − (dxz + dyz)/2 − dz² is +0.01, with z along the axis of Vzz; Au2's d orbitals hold 9.63 electrons, and dxy + dx²−y² − (dxz + dyz)/2 − dz² is −0.01, with z along the axis of Vzz. These counts move charge from anions to cations, so they compare only between sites with like neighbours, and to about 0.03 electron. A positive imbalance makes Vzz more positive, but uneven p orbitals, which aren't counted, often outweigh it.", "The gradient at Au1 and Au2 is less sure than the known error says. Those of linear gold(I) were 11 to 38% too small, and those of square-planar gold(III) up to 1.9 mm/s off, most of all where the measured one is near zero.", "At Ba, Zn, In1, In2 and In3, a coarser mesh of k-points may change the gradient by up to a quarter, or by 0.04 × 10²¹ V/m² where it is small."]}, "run_times": {"this_property": ["r²SCAN single point with electric field gradients (10 atoms, 1,440 k-points): 3.7 min on 4 vCPUs (Intel Xeon).", "r²SCAN single point with electric field gradients on a coarser k-mesh as a check (10 atoms, 726 k-points): 41 s on 4 vCPUs (Intel Xeon).", "r²SCAN single point (10 atoms, 384 k-points): 53 s on 4 vCPUs (AMD EPYC).", "Together these used 21 vCPU-minutes."]}}